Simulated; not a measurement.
{"formula": "Pd2MnIn", "space_group": "Fm-3m", "property": "surface energy and work function", "of": {"face": "(1 1 0)", "termination": "Pd2MnIn, with Pd2MnIn at 2.25 Å beneath it as cut"}, "method": {"name": "r²SCAN on a slab", "program": "dft", "known_error": "In our r²SCAN tests on four faces of Fe and Ni, work functions were 0.25 to 1.0 eV too low, and Fe's mean surface energy matched measurement; other magnets' are untested."}, "notes": ["The slab was started in the crystal's magnetic order, and no other was tried at the face.", "The surface stress is rough: in our test on one face of a metal, it went from 0.8 to 1.9 N/m with the mesh and the thickness.", "The moments are sizes, for each element's outermost atoms, however deep those lie. Each is within a sphere whose radius is about 0.4 of its atom's shortest bond, so a change in that bond at the face changes the value by that alone.", "The cut breaks 13.9 Mn–In (3.19 Å), 13.9 Pd–In (2.76 Å), 13.9 Pd–Mn (2.76 Å) and 13.9 Pd–Pd (3.19 Å) bonds per nm², for the two new faces together.", "The slab is bare and stoichiometric. A learned potential (PET-OMat) chose its cut and starting positions, from which r²SCAN relaxed it. A reconstruction may have been missed, and no other thickness was tried.", "The remaining notes are on the crystal's structure and ground state.", "r²SCAN can give a metal moments that are too large, or that the real one lacks, and can choose the wrong order."], "caution": "The crystal's structure or ground state is in some doubt; see the notes after the results.", "values": {"surface_energy_J_per_m2": 1.2, "work_function_eV": 4.43, "tensile_surface_stress_averaged_over_directions_N_per_m": 1.9, "outer_atoms_move_out_from_slab_middle_A": {"Pd": -0.15, "Mn": -0.04, "In": 0.17}, "moment_within_spheres_of_topmost_atoms_μB": {"Mn": 4.36}, "their_moment_within_spheres_in_the_crystal_μB": {"Mn": 4.22}}, "structure": {"cell": {"a": 6.376}, "sites": [["Pd", "8c", 0.25, 0.25, 0.25], ["Mn", "4a", 0, 0, 0], ["In", "4b", 0.5, 0.5, 0.5]], "relaxed_in": "r²SCAN", "starting_structure": "a calculated one from the Materials Project", "slab": {"atoms": 20, "thickness_A": 11.3, "surface_cell": {"a": 4.51, "b": 6.38, "gamma": 90.0}}}, "ground_state": {"method": "r²SCAN", "program": "dft", "energy_above_hull_meV_per_atom": 0, "magnetic_order": "ferromagnetic", "kind_of_order_is_decided_in_this_method": false}, "notes_on_the_results": {"notes": ["The remaining notes are on the crystal's structure and ground state.", "The magnetic order is undecided, since the lowest states are too close to rank with confidence."]}, "run_times": {"this_property": ["The learned potential PET-OMat, first guess at the structure, which DFT may not use (4 atoms): 9 s on 4 vCPUs (Intel Xeon).", "The learned potential PET-OMat, screening and relaxations of candidate slabs, 3 runs (at most 96 atoms): from 23 s (1 face) to 66 s (8 faces) on 16 vCPUs (AMD EPYC), summing to 1.9 min.", "r²SCAN relaxation in a fixed cell, 5 runs (spin-polarised, cell with vacuum, 4 steps): from 19 s (12 atoms, 64 k-points) to 80 s (32 atoms, 36 k-points) on 16 vCPUs (AMD EPYC), summing to 4.0 min.", "r²SCAN single point, 7 runs (spin-polarised): from 22 s (12 atoms, 144 k-points, cell with vacuum) to 93 s (32 atoms, 81 k-points, cell with vacuum) on 16 vCPUs (AMD EPYC), summing to 6.2 min.", "r²SCAN single point, 3 runs (4 atoms, spin-polarised): from 56 s (2,592 k-points) to 1.9 min (3,132 k-points) on 4 vCPUs (AMD EPYC), summing to 4.1 min.", "Together these used 3.5 vCPU-hours.", "These runs were for 5 cuts of its faces together."]}}